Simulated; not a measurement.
{"property": "charge levels of a point defect", "host": "wurtzite AlN", "formula": "AlN", "space_group": "P6_3mc", "defect": "an interstitial H", "symbol": "H_i", "method": "The defects' values and the gaps are calculated by DFT, and not measured. The main ones are the hybrid HSE06's, with PBE0's and r²SCAN's beside them where those were obtained. The program is the DFT code, a plane-wave PAW code, at 420 eV, with one mean-value k-point in each supercell. In every functional the cell is held at r²SCAN's lattice, and the host's sites and the distances between them are r²SCAN's. At each charge r²SCAN relaxed many starts in the small cell (sites, bonds made or broken, spins and random moves), and the best of those in the main cell. HSE06 then relaxed the best few at the charges that might be stable, with further starts where a carrier might settle on one atom. PBE0, whose gap is wider, relaxed HSE06's lowest states again. Charged cells have Kumagai and Oba's correction (Phys. Rev. B 89, 195205), by our own code, with the static permittivity. Band edges are the perfect crystal's in the same functional, a hybrid's from a coarse mesh plus r²SCAN's change to a fine one, and they aren't shifted to the measured gap. As a check of the size, r²SCAN's lowest structures were relaxed again in the large cell. There is no spin–orbit coupling, dispersion term or vibrational energy. Each run's spin is collinear and fixed. Open shells with no net spin were tried only on dangling bonds in a covalent crystal, or where some moments had turned over by themselves. Holes on separate anions were mostly tried only with parallel spins, so their net spin is undecided.", "known_error": "Against 60 measured levels of pairs, most of them in Si and none a deep one in an oxide, this method's HSE06 missed by 0.09 eV on average and by at most 0.42, so close levels or spins may be in the wrong order, and 14 of the 60 came out metastable or at or beyond a band's edge. Against 18 measured binding energies HSE06 missed by 0.21 eV on average and by at most 0.74, nearly always binding too strongly. Other functionals' values weren't checked against measurements. Levels in wide-gap oxides and nitrides are probably less sure, since they move with the share of exact exchange. The large cell moved about 95% of r²SCAN's levels and bindings by 0.09 eV or less, though it tends to move a layered host's further. Searching 61 defects again, with three times the random moves, found a lower state in HSE06 for 5 of them, by 0.2 to 0.5 eV, and at 7 of 183 stable charges.", "definitions": "Each charge has the lowest sites, shape and spin that were found for it, so a level may join states on unlike sites. Levels are thermodynamic. Stable charges, structures and unlabelled values are HSE06's. A level at or just beyond an edge is of a localised state, and may lie inside the real gap, above all where HSE06's is too narrow. Another functional's values are for the same charges, from its own valence band, and may lie outside its own gap. They're left out where no such state was obtained in it, or its lowest isn't counted. A state isn't counted if a carrier has over 30% of its weight spread on the far half of the atoms, so shallow, hydrogen-like levels are missing, and such a donor or acceptor shows as charged across the gap. Nor is one in which the host breaks down at an extreme charge, by joining its anions with more holes than the parts bring or by further atoms leaving their sites, though most that have a milder charge's shape do count, as do most pairs with v_O at +2. Such states weren't searched in full. A state's energy is its cell's less the perfect cell's, with its electrons exchanged at the valence band's top and no reservoir for its atoms. Its nearest atoms are in Å from its middle. An atom's moment is the spin in its share of the cell, which can be a neighbour's dangling bond's. A small v is a vacancy.", "notes_with_values_in_HSE06_unless_they_name_another_method": [], "band_gap_eV": {"HSE06": 5.6, "PBE0": 6.32, "r2SCAN": 4.88}, "stable_charges_in_HSE06": [1, -1], "charge_transition_levels": [{"transition": "(+1/-1)", "above_valence_band_eV": {"HSE06": 3.23, "PBE0": 3.61, "r2SCAN": 2.62, "r2SCAN_in_the_large_cell": 2.62}, "below_conduction_band_in_HSE06_eV": 2.37}], "levels_of_metastable_charges_between": [{"transition": "(+1/0)", "above_valence_band_eV": {"HSE06": 4.07, "r2SCAN": 3.36}, "below_conduction_band_in_HSE06_eV": 1.53}, {"transition": "(0/-1)", "above_valence_band_eV": {"HSE06": 2.39, "r2SCAN": 1.87}, "below_conduction_band_in_HSE06_eV": 3.2}], "states": [{"method": "HSE06", "charge": 2, "stable_for_fermi_levels_eV": null, "net_spin_μB": 1, "structure": "One H lies between the sites, with 1 N at 1.03 Å. Of the host's other atoms, these have drawn together: Al–Al from 3.07 to 2.58 Å, Al–Al from 3.07 to 2.58 Å and N–Al from 3.08 to 2.07 Å. Of the host's other atoms, these have drawn apart: Al–N from 1.90 to 2.95 Å. Its largest moments, in μB, are 0.75 on N.", "energy_eV": {"HSE06": -15.669}, "of_which_Kumagai_Oba_correction_eV": 0.81}, {"method": "HSE06", "charge": 1, "stable_for_fermi_levels_eV": [0.0, 3.23], "net_spin_μB": 0, "structure": "One H lies between the sites, with 1 N at 1.01 Å. Of the host's other atoms, these have drawn together: N–Al from 3.08 to 2.09 Å. Of the host's other atoms, these have drawn apart: Al–N from 1.90 to 2.98 Å.", "energy_eV": {"HSE06": -16.929}, "of_which_Kumagai_Oba_correction_eV": 0.213, "nearest_atoms": ["H 0.00 0.00 0.00", "N 0.01 -0.01 1.01", "Al 0.01 -0.01 -1.97", "Al 0.01 1.84 1.43", "Al -1.59 -0.94 1.43", "Al 1.61 -0.94 1.42", "N 0.01 1.81 -1.79", "N -1.57 -0.93 -1.79", "N 1.59 -0.93 -1.79"], "next_state_found": {"method": "HSE06", "higher_by_eV": {"HSE06": 0.13}, "net_spin_μB": 0, "structure": "One H lies between the sites, with 1 N at 1.03 Å."}}, {"method": "HSE06", "charge": 0, "stable_for_fermi_levels_eV": null, "net_spin_μB": 1, "structure": "One H lies between the sites, with 3 Al at 1.97 Å and 6 N at 2.10 to 2.33 Å. Its largest moments, in μB, are 0.53 on H.", "energy_eV": {"HSE06": -12.856}, "of_which_Kumagai_Oba_correction_eV": 0}, {"method": "HSE06", "charge": -1, "stable_for_fermi_levels_eV": [3.23, 5.6], "net_spin_μB": 0, "structure": "One H lies between the sites, with 3 Al at 1.75 Å.", "energy_eV": {"HSE06": -10.462}, "of_which_Kumagai_Oba_correction_eV": 0.189, "nearest_atoms": ["H 0.00 0.00 0.00", "Al 0.00 1.65 -0.58", "Al 1.43 -0.83 -0.58", "Al -1.43 -0.83 -0.58", "N 1.58 -0.91 1.34", "N -1.58 -0.91 1.34", "N 0.00 1.83 1.35", "N 1.63 0.94 -1.28", "N -1.63 0.94 -1.28", "N 0.00 -1.88 -1.28", "Al 0.00 -1.79 1.88", "Al 1.55 0.89 1.89", "Al -1.55 0.90 1.89"]}, {"method": "HSE06", "charge": -2, "stable_for_fermi_levels_eV": null, "net_spin_μB": 1, "structure": "One H lies between the sites, with 3 Al at 1.75 to 1.79 Å. Its largest moments, in μB, are 0.13 on Al.", "energy_eV": {"HSE06": -3.572}, "of_which_Kumagai_Oba_correction_eV": 0.754}], "search": {"charges_tried": [-3, -2, -1, 0, 1, 2, 3], "r2SCAN_relaxations_in_the_small_cell": 418, "r2SCAN_relaxations_in_the_main_cell": 29, "HSE06_relaxations": 7}, "host_crystal": {"lattice": "relaxed in r²SCAN", "primitive_cell_Å": ["3.1066 0.0000 0.0000", "-1.5533 2.6904 0.0000", "0.0000 0.0000 4.9785"], "atoms_Å": ["Al 0.0000 1.7936 0.0010", "Al 1.5533 0.8968 2.4902", "N 0.0000 1.7936 1.9008", "N 1.5533 0.8968 4.3900"], "static_permittivity_in_r2SCAN_xx_yy_zz": [7.7, 7.7, 9.1], "supercells": {"small": {"atoms": 72, "nearest_image_Å": 9.6}, "main": {"atoms": 160, "nearest_image_Å": 12.4, "matrix": [[-4, 0, 0], [1, -2, 2], [2, 5, 0]], "k_point": [0.188, 0.145, 0.25]}, "large": {"atoms": 320, "nearest_image_Å": 15.9}}}, "run_times": ["search of many r²SCAN relaxations, four at a time, in the small cell, 7 runs (73 atoms): 238 to 906 s each on 16 vCPUs (AMD EPYC).", "r²SCAN relaxation, in the main cell, 30 runs: 26 to 118 s each on 8 vCPUs (AMD EPYC).", "HSE06 band edges, in the primitive cell (4 atoms): 8 s on 32 vCPUs (AMD EPYC).", "r²SCAN band edges, in the primitive cell, 2 runs (4 atoms): 6 to 10 s each on 32 vCPUs (AMD EPYC).", "HSE06 relaxation, in the main cell, 8 runs: 5 to 10 s each on one H100.", "r²SCAN relaxation, in the large cell: 29 s on 32 vCPUs (AMD EPYC).", "r²SCAN relaxation, in the large cell, 2 runs: 4 to 5 s each on one H100.", "PBE0 relaxation, in the main cell, 3 runs: 4 to 5 s each on one H100.", "PBE0 band edges, in the primitive cell (4 atoms): 9 s on 32 vCPUs (AMD EPYC)."]}